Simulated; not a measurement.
{"property": "binding energies and charge levels of a defect pair", "host": "zinc-blende GaP", "formula": "GaP", "space_group": "F-43m", "defect": "Te on a site of P next to Te on a site of P", "symbol": "Te_P–Te_P", "method": "The defects' values and the gaps are calculated by DFT, and not measured. The main ones are the hybrid HSE06's, with r²SCAN's beside them where those were obtained. The program is the DFT code, a plane-wave PAW code, at 420 eV, with one mean-value k-point in each supercell. In every functional the cell is held at r²SCAN's lattice, and the host's sites and the distances between them are r²SCAN's. At each charge r²SCAN relaxed many starts in the small cell (sites, bonds made or broken, spins and random moves), and the best of those in the main cell. HSE06 then relaxed the best few at the charges that might be stable, with further starts where a carrier might settle on one atom. In the main cell the lowest states' energies add r²SCAN's change from that k-point to a 2×2×2 mesh. Charged cells have Kumagai and Oba's correction (Phys. Rev. B 89, 195205), by our own code, with the static permittivity. Band edges are the perfect crystal's in the same functional, a hybrid's from a coarse mesh plus r²SCAN's change to a fine one, and they aren't shifted to the measured gap. As a check of the size, r²SCAN's lowest structures were relaxed again in the large cell. There is no spin–orbit coupling, dispersion term or vibrational energy. Each run's spin is collinear and fixed. Open shells with no net spin were tried only on dangling bonds in a covalent crystal, or where some moments had turned over by themselves. Holes on separate anions were mostly tried only with parallel spins, so their net spin is undecided.", "known_error": "Against 60 measured levels of pairs, most of them in Si and none a deep one in an oxide, this method's HSE06 missed by 0.09 eV on average and by at most 0.42, so close levels or spins may be in the wrong order, and 14 of the 60 came out metastable or at or beyond a band's edge. Against 18 measured binding energies HSE06 missed by 0.21 eV on average and by at most 0.74, nearly always binding too strongly. Other functionals' values weren't checked against measurements. Levels in wide-gap oxides and nitrides are probably less sure, since they move with the share of exact exchange. The large cell moved about 95% of r²SCAN's levels and bindings by 0.09 eV or less, though it tends to move a layered host's further. Searching 61 defects again, with three times the random moves, found a lower state in HSE06 for 5 of them, by 0.2 to 0.5 eV, and at 7 of 183 stable charges.", "definitions": "The two parts are nearest neighbours of their kinds of site, and an interstitial lies beside its partner or on an atom beside it. A binding energy is the separate parts' energy less the pair's, so it's positive where they attract. At a fixed charge the parts share it in the cheapest way that their counted states allow, which may leave a hole (h⁺) or an electron (e⁻) to the crystal. At a given Fermi level each has its own stable charge, and electrons come and go at that level. A neutral defect is the lowest of its neutral state and its charged ones with their carriers given to the crystal, at the band's edge or self-trapped. Each charge has the lowest sites, shape and spin that were found for it, so a level may join states on unlike sites. Levels are thermodynamic. Stable charges, structures and unlabelled values are HSE06's. A level at or just beyond an edge is of a localised state, and may lie inside the real gap, above all where HSE06's is too narrow. Another functional's values are for the same charges, from its own valence band, and may lie outside its own gap. They're left out where no such state was obtained in it, or its lowest isn't counted. A state isn't counted if a carrier has over 30% of its weight spread on the far half of the atoms, so shallow, hydrogen-like levels are missing, and such a donor or acceptor shows as charged across the gap. Nor is one in which the host breaks down at an extreme charge, by joining its anions with more holes than the parts bring or by further atoms leaving their sites, though most that have a milder charge's shape do count, as do most pairs with v_O at +2. Such states weren't searched in full. A state's energy is its cell's less the perfect cell's, with its electrons exchanged at the valence band's top and no reservoir for its atoms. Its nearest atoms are in Å from its middle. An atom's moment is the spin in its share of the cell, which can be a neighbour's dangling bond's. A small v is a vacancy.", "notes_with_values_in_HSE06_unless_they_name_another_method": ["Some of these results are doubtful; see the notes after them."], "band_gap_eV": {"HSE06": 2.24, "r2SCAN": 1.84}, "binding_energies": {"at_fixed_charge": [{"reaction": "Te_P(+1) + Te_P(+1) → Te_P–Te_P(+2)", "binding_eV": {"HSE06": -0.35, "r2SCAN": -0.34, "r2SCAN_in_the_large_cell": -0.33}}, {"reaction": "Te_P(+1) + Te_P(+1) + 2 e⁻ → Te_P–Te_P(0)", "binding_eV": {"HSE06": 0.26}}], "by_fermi_level_in_HSE06": [{"fermi_level": "the valence band's top", "reaction": "Te_P(+1) + Te_P(+1) → Te_P–Te_P(+2)", "binding_eV": {"HSE06": -0.35}}, {"fermi_level": "mid-gap", "reaction": "Te_P(+1) + Te_P(+1) → Te_P–Te_P(+2)", "binding_eV": {"HSE06": -0.35}}, {"fermi_level": "the conduction band's bottom", "reaction": "Te_P(+1) + Te_P(+1) + 2 e⁻ → Te_P–Te_P(0)", "binding_eV": {"HSE06": 0.26}}], "between_neutral_defects_in_HSE06": {"binding_eV": {"HSE06": 0.26}, "with_their_carriers_in_the_crystal": ["Te_P(+1)"]}, "further_apart_in_r2SCAN": {"charge": 2, "about": "Some pairings beyond nearest neighbours, on the nearest pair's kinds of site, each relaxed once at its spin, with no search. A negative energy means that it's bound more strongly.", "pairings": [{"sites_apart_Å": 5.45, "energy_above_the_nearest_pair_eV": {"r2SCAN": -0.09}}]}}, "stable_charges_in_HSE06": [2, 0], "charge_transition_levels": [{"transition": "(+2/0)", "above_valence_band_eV": {"HSE06": 1.93, "r2SCAN": 1.63, "r2SCAN_in_the_large_cell": 1.63}, "below_conduction_band_in_HSE06_eV": 0.3}], "parts_alone": {"Te_P": {"stable_charges_in_HSE06": [1], "charge_transition_levels": [], "levels_at_or_just_beyond_an_edge_in_HSE06": [{"transition": "(+1/-1)", "above_valence_band_eV": {"HSE06": 2.32, "r2SCAN": 2.0, "r2SCAN_in_the_large_cell": 1.99}, "below_conduction_band_in_HSE06_eV": -0.09}]}}, "states": [{"method": "HSE06, with r²SCAN's change to the finer mesh in its energy", "charge": 2, "stable_for_fermi_levels_eV": [0.0, 1.93], "net_spin_μB": 0, "structure": "One Te lies on a 4-fold site of P, with 4 Ga at 2.61 to 2.65 Å. One Te lies on a 4-fold site of P, with 4 Ga at 2.61 to 2.65 Å. Those two atoms are 3.94 Å apart.", "energy_eV": {"HSE06": -12456.488}, "of_which_Kumagai_Oba_correction_eV": 0.619, "nearest_atoms": ["Te -1.39 0.00 1.39", "Te 1.39 0.00 -1.39", "Ga 0.00 1.71 0.00", "Ga 2.91 1.55 -2.91", "Ga -2.91 1.55 2.91", "Ga 0.17 -1.51 2.91", "Ga 2.91 -1.51 0.17", "Ga -0.17 -1.51 -2.91", "Ga -2.91 -1.51 -0.17"]}, {"method": "HSE06, with r²SCAN's change to the finer mesh in its energy", "charge": 0, "stable_for_fermi_levels_eV": [1.93, 2.24], "net_spin_μB": 0, "structure": "One Ga lies between the sites, with 2 P at 2.38 Å, 1 Te at 2.68 Å and 3 Ga at 2.80 to 3.01 Å. One Te lies on a 4-fold site of P, with 4 Ga at 2.59 to 2.68 Å. One Te lies on a 4-fold site of P, with 3 Ga at 2.61 Å. A 4-fold site of Ga is empty, 1.48 Å from the Ga, 2.48 Å from the Te and 2.10 Å from the Te.", "energy_eV": {"HSE06": -12452.623}, "of_which_Kumagai_Oba_correction_eV": 0, "nearest_atoms": ["Ga 0.54 -0.54 1.43", "Te 1.14 -1.14 -1.10", "Te -1.45 1.45 -0.77", "P -1.71 -1.19 1.87", "P 1.19 1.71 1.88", "Ga 2.68 0.41 -2.50", "Ga -0.41 -2.68 -2.50", "Ga -3.05 3.05 0.52", "Ga -3.05 0.16 -2.37", "Ga -0.16 3.05 -2.37", "Ga 2.58 -2.58 0.58", "Ga 2.53 0.28 3.23", "Ga -0.29 -2.53 3.23", "P 1.13 -1.13 4.54"], "next_state_found": {"method": "HSE06, with r²SCAN's change to the finer mesh in its energy", "higher_by_eV": {"HSE06": 0.06}, "net_spin_μB": 0, "structure": "One Ga lies between the sites, with 3 P at 2.39 to 2.40 Å and 3 Ga at 2.86 to 3.00 Å. One Te lies on a 4-fold site of P, with 3 Ga at 2.61 Å. One Te lies on a 4-fold site of P, with 4 Ga at 2.63 to 2.66 Å. A 4-fold site of Ga is empty, 1.30 Å from the Ga, 2.10 Å from the Te and 4.50 Å from the Te."}}, {"method": "HSE06, with r²SCAN's change to the finer mesh in its energy", "charge": -2, "stable_for_fermi_levels_eV": null, "net_spin_μB": 0, "structure": "One Ga lies between the sites, with 3 P at 2.38 Å and 3 Ga at 2.86 to 2.91 Å. One Ga lies between the sites, with 2 P at 2.39 to 2.40 Å, 1 Te at 2.68 Å and 3 Ga at 2.86 to 2.89 Å. One Te lies on a 4-fold site of P, with 3 Ga at 2.60 to 2.61 Å. One Te lies 0.42 Å from a 4-fold site of P, with 4 Ga at 2.56 to 3.30 Å. A 4-fold site of Ga is empty, 1.32 Å from the Ga, 4.12 Å from the Ga and 4.40 Å from the Te. A 4-fold site of Ga is empty, 5.00 Å from the Ga, 1.38 Å from the Ga and 2.10 Å from the Te. The two empty sites are 3.85 Å apart.", "energy_eV": {"HSE06": -12447.531}, "of_which_Kumagai_Oba_correction_eV": 0.193}], "search": {"charges_tried": [-2, -1, 0, 1, 2, 3, 4], "r2SCAN_relaxations_in_the_small_cell": 300, "r2SCAN_relaxations_in_the_main_cell": 23, "HSE06_relaxations": 11}, "host_crystal": {"lattice": "relaxed in r²SCAN", "primitive_cell_Å": ["2.7255 -2.7255 0.0000", "-2.7255 0.0000 -2.7255", "2.7255 2.7255 0.0000"], "atoms_Å": ["Ga 0.0000 0.0000 0.0000", "P 1.3628 -1.3628 -1.3627"], "static_permittivity_in_r2SCAN_xx_yy_zz": [11.4, 11.4, 11.4], "supercells": {"small": {"atoms": 64, "nearest_image_Å": 10.9}, "main": {"atoms": 216, "nearest_image_Å": 16.4, "matrix": [[-3, -6, -3], [-3, 0, 3], [-3, 0, -3]], "k_point": [0.23, -0.23, -0.25]}, "large": {"atoms": 512, "nearest_image_Å": 21.8}}}, "notes_on_the_results": {"notes_with_values_in_HSE06_unless_they_name_another_method": ["Te_P–Te_P(0) has more of the host's atoms off their sites than at +2, so its further carriers may be held by the rearranged host as much as by the defect.", "Te_P(-1) has more of the host's atoms off their sites than at +1, so its further carriers may be held by the rearranged host as much as by the defect."]}, "run_times": ["search of many r²SCAN relaxations, four at a time, in the small cell, 9 runs (64 atoms): 491 to 1,685 s each on 16 vCPUs (AMD EPYC).", "r²SCAN relaxation, in the main cell, 25 runs: 4 to 13 s each on one H100.", "HSE06 band edges, in the primitive cell (2 atoms): 6 s on 32 vCPUs (AMD EPYC).", "r²SCAN band edges, in the primitive cell, 2 runs (2 atoms): 5 to 24 s each on 32 vCPUs (AMD EPYC).", "HSE06 relaxation, in the main cell, 12 runs: 10 to 42 s each on one H100.", "r²SCAN single point, in the main cell on 2×2×2 k-points, 19 runs: 7 to 13 s each on one H100.", "r²SCAN single point, in the main cell, 8 runs: 4 to 6 s each on one H100.", "r²SCAN relaxation, in the large cell, 3 runs: 11 to 18 s each on one H100."]}